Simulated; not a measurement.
{"reaction": "[Y(C₆H₅O₇)(H₂O)₅] ⇌ [Y(C₆H₄O₇)(H₂O)₅]⁻ + H⁺", "what": "Loss of a proton from Y(III) with 1 × citrate, at a net charge of 0", "ligand": {"name": "citrate", "as_a_neutral_molecule": "C₆H₈O₇", "SMILES_without_its_movable_protons,_and_with_its_donors_numbered": "[O-:1]C(CC([O-:4])=[O:5])(CC([O-:6])=[O:7])C([O-:2])=[O:3]"}, "about": "An equilibrium in water at 25 °C and infinite dilution, of the sort that decides what wet etches, cleans and polishes dissolve and keep in solution. A complex here has one central atom, and is given in its lowest form found, with whatever number of bound waters that has. Ions and ligands are crossed to fill series, so many of these species would really precipitate, polymerise or react further, or form too slowly to be seen, and none of that is considered.", "series": ["Loss of a proton from M(III) with 1 × citrate, at a net charge of 0", "Loss of a proton from Y(III) with 1 × L, at a net charge of 0", "Loss of a proton from Y(III) with n × citrate, at a net charge of +3 − 3n", "Loss of a proton from Y(III) with 1 × citrate, at a net charge of q"], "method": {"solvent": "There are two models of the water, both inside a continuum. The fuller one gives each solute 12 explicit outer waters, beyond any that are bound to its centre. The other has no outer waters. The continuum has no hydrogen bonds, and hydrates small or highly charged ions too weakly, so without outer waters a reaction that neutralises charge is often too favourable by many powers of ten.", "structures": "The learned potential OrbMol-v2, with a cheap continuum and corrections from DFT, searched the number of bound waters, the donors, the protons' places, the shape and the conformation. The lowest forms were then relaxed in B3LYP-D4 by PySCF, in C-PCM water with SMD's radii, with def2-SVP on H to F, def2-TZVP on heavier atoms (less the main groups' f functions), and diffuse functions on N, chalcogens and halogens. They were ranked by their free energy in ωB97M-V, the main method, less 8 kJ/mol for each bound water, which is our estimate of its gain from outer waters. The lowest was given outer waters, as were any close second and any likely form with one or two more bound waters, which may last only among outer ones. The lowest of those was then taken, by that method and the potential's vibrations, or by DFT's own where those were in doubt. It's used in every method. The model with no outer waters uses the form from which that cluster was begun, which needn't be its own lowest. Except under its clusters, a species is described below as it is with no outer waters.", "outer_waters": "The learned potential searched about 250 arrangements of the outer waters on that form, and B3LYP-D4 relaxed the whole of the likeliest cluster in which the solute keeps its protons and ligands. Its vibrations are from one-sided differences of DFT's forces, less the potential's estimate of their anharmonic error. A solute X has the chemical potential of X(H₂O)₁₂, less that of (H₂O)₁₂ at a twelfth of the liquid's concentration. One minimum so stands for the liquid's many arrangements. Bound waters may come off as it relaxes, which leaves more than 12 outer ones, and those further ones are subtracted at water's own chemical potential. The solute's conformation isn't searched again among the waters, so it may keep an inner hydrogen bond that they would really open. A free ligand, or an ion with only water's ligands, usually has the mean of two or three independent searches. Any CCSD(T) value with outer waters is ωB97M-V's, plus what CCSD(T) changes in the reaction without them, in which each proton is for this counted as H₃O⁺ less H₂O. There is none if a species has another form among the waters.", "free_energies": "All methods share the terms for nuclear motion: a rigid rotor with B3LYP-D4's unscaled harmonic vibrations, from differences of its forces, with Grimme's free-rotor entropy for modes under about 100 cm⁻¹. Small imaginary wavenumbers, which waters' nearly free turns often give, count as real. The terms include the spin's multiplicity and the symmetry number, which for a complex and its clusters is that of its donors on the nearest ideal polyhedron, halved if it's chiral and its ligand isn't. A linear complex has the whole molecule's, if that is larger. Other forms, conformers and orbital degeneracy aren't counted. Solutes are at 1 mol/L, and water is the pure liquid.", "energies": "Final energies are single points by PySCF, in the def2-TZVPD basis with density fitting, in SMD's continuum of water at 25 °C, with SMD18's radii for Br and I and at least 2 Å for each metal. Elements past Kr have def2's scalar-relativistic core potentials, and there is no other relativity, no spin–orbit coupling and no counterpoise correction. The second continuum is C-PCM, with 1.2 times the van der Waals radii (1.32 Å for H, and at least 2.4 Å for metals) and no surface tensions. The values in a vacuum are on the same structures. There most ions with two or more negative charges don't bind their last electrons, which only the basis holds in.", "water": "With outer waters, a water molecule's chemical potential is the step from (H₂O)₁₂ to (H₂O)₁₃, by the means of about 16 searches of each. Without them, it's that of one molecule in the continuum, at 55.34 mol/L.", "protons": "With outer waters, the proton's chemical potential is calculated, as the step from (H₂O)₁₂ to H⁺(H₂O)₁₂. Without them it isn't calculated: its hydration free energy is −1112.5 kJ/mol, which Tissandier and colleagues derived from measurements (as given by Kelly, Cramer and Truhlar, J. Phys. Chem. B 111, 408).", "properties": "Charges, spins and Wiberg's bond orders are of ωB97M-V's orbitals in SMD, in intrinsic atomic orbitals that are built on the free atoms' Hartree–Fock orbitals. The frontier levels are that calculation's too, where the lowest empty one is often a diffuse state, and the dipole is about the centre of mass.", "tests": "Of 464 species that were searched again with twice the starts, 13 came out over 14 kJ/mol lower with outer waters, which is 2.5 powers of ten in a constant, and 13 as much higher. The largest fall was 25 kJ/mol. Of 925 searches of outer waters on ions that had several, 1 ended over 25 kJ/mol above their middle one, or the lower of two. Such a stray is left out, but wouldn't be noticed in a complex with a ligand, which nearly always has only one. In 189 reactions with no outer waters, ωB97M-V/def2-QZVPPD was 2.9 kJ/mol from the main method on average (4.2% of their free energies' mean size). In 189 reactions with no outer waters, ωB97M-V by Psi4 was 0.9 kJ/mol from the main method on average (1.3% of their free energies' mean size).", "runs": "The runs below include those on rival forms, whose warnings needn't apply to the forms that are used."}, "results": [{"model": "with 12 outer waters", "equation": "[Y(C₆H₅O₇)(H₂O)₅] ⇌ [Y(C₆H₄O₇)(H₂O)₅]⁻ + H⁺", "known_error": "Against 183 pKa values of complexes and oxoacids that were measured, or follow from measured constants, ωB97M-V's values with 12 outer waters were 1.6 powers of ten off on average (26% of their mean size), with a mean error of −0.3. The other methods' average misses were: PBE0-D3(BJ) 2.2, r²SCAN-D4 2.6, CCSD(T) 2.1 (on 81). Between like-charged cases that differ only in the ion or the ligand, the 1548 changes were off by 55% of their measured mean size, and 90% of the 1221 of a power of ten or more had the right sign. Within one oxidation state, the 563 changes were off by 80% of their measured mean size, and 85% of the 362 of a power of ten or more had the right sign. The check of ωB97M-V, whose marks were 2 powers of ten, 50% and 85%, was missed. For the 50 with this case's charges, the mean error was −1.0, with a standard deviation of 2.2. For the 13 with this ligand, the mean error was −0.9, with a standard deviation of 1.4. Too few have this ion to give an error for those.", "scatter": "Independent searches of one solute's outer waters scatter by about 6 kJ/mol, which here is a standard deviation of about 1.4 in the value.", "pKa": {"ωB97M-V": 8.9, "PBE0-D3(BJ)": 8.8, "r²SCAN-D4": 7.2}, "agreement": "The 3 methods agree in sign, and span 1.7, or 19% of ωB97M-V's value. They share the structures and the model of the water, whose errors aren't in that spread."}, {"model": "with no outer waters", "equation": "[Y(C₆H₅O₇)(H₂O)₅] ⇌ [Y(C₆H₄O₇)(H₂O)₅]⁻ + H⁺", "known_error": "Against 184 pKa values of complexes and oxoacids that were measured, or follow from measured constants, ωB97M-V's values with no outer waters were 3.7 powers of ten off on average (61% of their mean size), with a mean error of −1.6. The other methods' average misses were: PBE0-D3(BJ) 3.7, r²SCAN-D4 3.6, LC-ωPBE-D3(BJ) 3.8, CCSD(T) 4.3 (on 98). Between like-charged cases that differ only in the ion or the ligand, the 1583 changes were off by 91% of their measured mean size, and 87% of the 1256 of a power of ten or more had the right sign. Within one oxidation state, the 564 changes were off by 118% of their measured mean size, and 85% of the 363 of a power of ten or more had the right sign. The check of ωB97M-V, whose marks were 2 powers of ten, 50% and 85%, was missed. For the 51 with this case's charges, the mean error was −1.4, with a standard deviation of 3.9. For the 13 with this ligand, the mean error was −1.4, with a standard deviation of 2.1. Too few have this ion to give an error for those.", "pKa": {"ωB97M-V": 11.9, "PBE0-D3(BJ)": 15.0, "r²SCAN-D4": 13.4, "LC-ωPBE-D3(BJ)": 15.3}, "agreement": "The 4 methods agree in sign, and span 3.4, or 29% of ωB97M-V's value. They share the structures and the model of the water, whose errors aren't in that spread.", "in_another_continuum": {"ωB97M-V in C-PCM": 12.6}}], "free_energy's_parts_kJ_per_mol": {"ωB97M-V energy in a vacuum": 1390.7, "ωB97M-V SMD solvation": -159.0, "the protons' cited hydration": -1112.5, "B3LYP-D4 nuclear motion, with spin and symmetry": -51.3, "total with no outer waters": 67.9, "ωB97M-V change to the model with outer waters": -17.0, "total with 12 outer waters": 50.8}, "species": [{"species": "[Y(C₆H₅O₇)(H₂O)₅]", "spin": "singlet", "coordination_number": 8, "shape": "dodecahedral", "bonds_to_the_centre": [{"donor": "carboxyl O (like atom 4) of C₆H₅O₇", "B3LYP-D4_lengths_Å": [2.294], "ωB97M-V_bond_orders": [0.43]}, {"donor": "carboxyl O (like atom 2) of C₆H₅O₇", "B3LYP-D4_lengths_Å": [2.299], "ωB97M-V_bond_orders": [0.4]}, {"donor": "alcohol OH of C₆H₅O₇", "B3LYP-D4_lengths_Å": [2.382], "ωB97M-V_bond_orders": [0.3]}, {"donor": "H₂O", "B3LYP-D4_lengths_Å": [2.402, 2.404, 2.434, 2.435, 2.458], "ωB97M-V_bond_orders": [0.31, 0.31, 0.3, 0.29, 0.28]}], "ωB97M-V_charges_e": {"Y": 1.42, "C₆H₅O₇": -2.23, "H₂O, on average": 0.16}, "the_ligands'_movable_protons_are_on": {"alcohol O, bound to the centre": 1}, "most_positive_proton": {"on": "O", "ωB97M-V_charge_e": 0.434, "B3LYP-D4_bond_length_Å": 0.97}, "ωB97M-V_levels_eV": {"highest filled": -9.682, "lowest empty": 0.474}, "ωB97M-V_dipole_D": 36.19, "ωB97M-V_SMD_solvation_energy_kJ_per_mol": -469.1, "B3LYP-D4_zero_point_energy_kJ_per_mol": 624.6, "symmetry_number": 0.5, "searched": {"relaxations by the learned potential": 308, "constitutions ranked by DFT": 32, "forms that DFT began to relax": 9}, "other_forms": [{"form": "[Y(C₆H₅O₇)(H₂O)₆]", "spin": "singlet", "shape": "capped square antiprismatic", "donors": {"alcohol OH of C₆H₅O₇": 1, "carboxyl O (like atom 4) of C₆H₅O₇": 1, "carboxyl O (like atom 2) of C₆H₅O₇": 1, "H₂O": 6}, "the_ligands'_movable_protons_are_on": {"alcohol O, bound to the centre": 1}, "free_energy_above_it_with_no_outer_waters_kJ_per_mol": {"ωB97M-V": 15.0, "PBE0-D3(BJ)": 20.3, "r²SCAN-D4": 13.3, "LC-ωPBE-D3(BJ)": 22.1}}, {"form": "[Y(C₆H₅O₇)(H₂O)₄]", "spin": "singlet", "shape": "capped trigonal prismatic", "donors": {"alcohol OH of C₆H₅O₇": 1, "carboxyl O (like atom 4) of C₆H₅O₇": 1, "carboxyl O (like atom 2) of C₆H₅O₇": 1, "H₂O": 4}, "the_ligands'_movable_protons_are_on": {"alcohol O, bound to the centre": 1}, "free_energy_above_it_with_no_outer_waters_kJ_per_mol": {"ωB97M-V": 14.7, "PBE0-D3(BJ)": 8.3, "r²SCAN-D4": 14.9, "LC-ωPBE-D3(BJ)": 8.0}}], "B3LYP-D4_harmonic_wavenumbers_cm⁻¹": "34i 22 39 49 56 63 69 82 94 95 98 114 118 132 141 146 157 162 168 176 193 207 224 232 239 244 249 253 264 275 278 291 298 313 322 329 344 392 414 438 450 459 467 472 516 538 551 576 617 663 684 718 752 832 850 896 914 950 954 998 1072 1102 1169 1193 1272 1306 1318 1376 1385 1400 1414 1420 1497 1554 1560 1564 1583 1596 1597 1619 1636 2978 3055 3058 3124 3155 3576 3749 3756 3757 3758 3806 3829 3834 3838 3838", "B3LYP-D4_atoms_Å": "Y 0.000 0.000 0.000; O 0.800 1.336 1.803; C 1.203 2.655 1.399; C 1.017 3.602 2.597; C -0.411 3.586 3.166; O -0.905 4.645 3.603; O -1.008 2.450 3.186; C 2.667 2.578 0.957; C 3.000 1.574 -0.153; O 2.120 0.715 -0.511; O 4.142 1.627 -0.651; C 0.322 3.132 0.205; O -0.377 2.236 -0.379; O 0.362 4.328 -0.126; H 1.300 4.624 2.322; H 1.692 3.271 3.404; H 3.278 2.298 1.831; H 3.014 3.571 0.636; O -1.996 0.485 1.306; O 0.854 -1.449 1.715; O -1.499 -1.948 -0.037; O -1.119 0.229 -2.115; O 1.074 -1.714 -1.354; H 0.053 1.508 2.458; H -2.405 -0.228 1.822; H -1.890 1.236 1.927; H 1.063 -1.061 2.580; H 0.415 -2.295 1.895; H -2.437 -1.773 -0.216; H -1.266 -2.701 -0.603; H -1.594 1.060 -2.274; H -1.685 -0.479 -2.459; H 0.587 -2.114 -2.092; H 1.898 -1.370 -1.736", "forms_compared_with_outer_waters": {"about": "Each is from its own search, and as DFT left it. Their free energies are by ωB97M-V and the learned potential's vibrations, and are unsure by about 10 kJ/mol. ", "forms": [{"form": "[Y(C₆H₅O₇)(H₂O)₅]", "spin": "singlet", "shape": "dodecahedral", "donors": {"alcohol OH of C₆H₅O₇": 1, "carboxyl O (like atom 4) of C₆H₅O₇": 1, "carboxyl O (like atom 2) of C₆H₅O₇": 1, "H₂O": 5}, "the_ligands'_movable_protons_are_on": {"alcohol O, bound to the centre": 1}, "free_energy_kJ_per_mol": 0}, {"form": "[Y(C₆H₅O₇)(H₂O)₆]", "spin": "singlet", "shape": "capped square antiprismatic", "donors": {"alcohol OH of C₆H₅O₇": 1, "carboxyl O (like atom 4) of C₆H₅O₇": 1, "carboxyl O (like atom 2) of C₆H₅O₇": 1, "H₂O": 6}, "the_ligands'_movable_protons_are_on": {"alcohol O, bound to the centre": 1}, "free_energy_kJ_per_mol": 9}]}, "its_clusters_with_outer_waters": [{"hydrogen_bonds_given_to_the_outer_waters": 9, "hydrogen_bonds_taken_from_them": 7, "ωB97M-V_charge_on_them_e": 0.2, "B3LYP-D4_bonds_to_the_centre_Å": {"carboxyl O (like atom 4) of C₆H₅O₇": [2.294], "carboxyl O (like atom 2) of C₆H₅O₇": [2.329], "alcohol OH of C₆H₅O₇": [2.532], "H₂O": [2.379, 2.38, 2.416, 2.423, 2.452]}, "ωB97M-V_chemical_potential_less_that_with_no_outer_waters_kJ_per_mol": -27.5}], "the_first_cluster's_B3LYP-D4_atoms_Å": "Y 0.000 0.000 0.000; O 1.041 1.492 1.761; C 1.093 2.860 1.317; C 0.949 3.778 2.548; C -0.353 3.498 3.307; O -1.124 4.442 3.586; O -0.576 2.271 3.602; C 2.433 3.051 0.600; C 2.701 1.972 -0.448; O 1.712 1.273 -0.844; O 3.860 1.815 -0.893; C -0.097 3.139 0.352; O -0.878 2.154 0.104; O -0.243 4.286 -0.092; H 0.993 4.829 2.240; H 1.794 3.575 3.225; H 3.253 3.047 1.332; H 2.455 4.030 0.096; O -1.407 -0.185 2.000; O 1.635 -1.345 1.165; O -0.797 -2.286 0.107; O -1.958 -0.006 -1.354; O 0.743 -0.878 -2.083; H 0.467 1.511 2.579; H -2.375 -0.337 1.843; H -1.370 0.629 2.534; H 2.359 -0.830 1.605; H 1.163 -1.795 1.913; H -1.741 -2.435 -0.113; H -0.279 -3.018 -0.301; H -2.528 0.778 -1.547; H -2.576 -0.758 -1.214; H 0.376 -1.661 -2.561; H 1.707 -0.826 -2.268; O -4.051 -0.250 1.474; H -3.983 0.717 1.238; H -4.662 -0.306 2.223; O 3.095 -2.888 -0.609; H 3.332 -2.196 -1.263; H 2.618 -2.381 0.088; O 0.116 -2.147 3.277; H -0.298 -3.021 3.221; H -0.560 -1.520 2.934; O -3.762 3.635 3.249; H -3.718 2.835 3.818; H -2.864 4.024 3.379; O -3.492 -2.084 -0.454; H -4.220 -2.570 -0.867; H -3.884 -1.514 0.250; O -3.546 2.324 0.854; H -3.649 2.862 1.681; H -2.579 2.296 0.672; O 3.536 -0.646 -2.282; H 3.712 0.226 -1.848; H 4.061 -0.650 -3.096; O -2.904 1.444 4.788; H -3.064 0.581 4.378; H -2.038 1.744 4.411; O -0.263 -3.092 -3.335; H 0.038 -3.664 -2.590; H -1.231 -3.092 -3.278; O 3.421 0.264 2.438; H 2.656 0.879 2.388; H 3.499 0.029 3.376; O 0.780 -4.212 -1.084; H 0.841 -5.131 -0.785; H 1.687 -3.818 -0.979; O -3.667 2.075 -1.881; H -3.867 2.306 -0.947; H -4.498 1.730 -2.242"}, {"species": "[Y(C₆H₄O₇)(H₂O)₅]⁻", "spin": "singlet", "coordination_number": 8, "shape": "dodecahedral", "bonds_to_the_centre": [{"donor": "alcohol O of C₆H₄O₇", "B3LYP-D4_lengths_Å": [2.187], "ωB97M-V_bond_orders": [0.55]}, {"donor": "carboxyl O (like atom 2) of C₆H₄O₇", "B3LYP-D4_lengths_Å": [2.313], "ωB97M-V_bond_orders": [0.38]}, {"donor": "carboxyl O (like atom 4) of C₆H₄O₇", "B3LYP-D4_lengths_Å": [2.349], "ωB97M-V_bond_orders": [0.38]}, {"donor": "H₂O", "B3LYP-D4_lengths_Å": [2.445, 2.457, 2.462, 2.464, 2.476], "ωB97M-V_bond_orders": [0.29, 0.28, 0.27, 0.27, 0.27]}], "ωB97M-V_charges_e": {"Y": 1.36, "C₆H₄O₇": -3.05, "H₂O, on average": 0.14}, "most_positive_proton": {"on": "O", "ωB97M-V_charge_e": 0.43, "B3LYP-D4_bond_length_Å": 0.97}, "ωB97M-V_levels_eV": {"highest filled": -8.82, "lowest empty": 0.546}, "ωB97M-V_dipole_D": 36.93, "ωB97M-V_SMD_solvation_energy_kJ_per_mol": -628.1, "B3LYP-D4_zero_point_energy_kJ_per_mol": 590.9, "symmetry_number": 0.5, "searched": {"relaxations by the learned potential": 308, "constitutions ranked by DFT": 32, "forms that DFT began to relax": 9}, "other_forms": [{"form": "[Y(C₆H₅O₇)(OH)(H₂O)₄]⁻", "spin": "singlet", "shape": "dodecahedral", "donors": {"alcohol OH of C₆H₅O₇": 1, "carboxyl O (like atom 4) of C₆H₅O₇": 1, "carboxyl O (like atom 2) of C₆H₅O₇": 1, "OH": 1, "H₂O": 4}, "the_ligands'_movable_protons_are_on": {"alcohol O, bound to the centre": 1}, "free_energy_above_it_with_no_outer_waters_kJ_per_mol": {"ωB97M-V": 1.3, "PBE0-D3(BJ)": -3.2, "r²SCAN-D4": -2.0, "LC-ωPBE-D3(BJ)": -2.2}}, {"form": "[Y(C₆H₅O₇)(OH)(H₂O)₃]⁻", "spin": "singlet", "shape": "capped trigonal prismatic", "donors": {"alcohol OH of C₆H₅O₇": 1, "carboxyl O (like atom 4) of C₆H₅O₇": 1, "carboxyl O (like atom 2) of C₆H₅O₇": 1, "OH": 1, "H₂O": 3}, "the_ligands'_movable_protons_are_on": {"alcohol O, bound to the centre": 1}, "free_energy_above_it_with_no_outer_waters_kJ_per_mol": {"ωB97M-V": -1.9, "PBE0-D3(BJ)": -9.8, "r²SCAN-D4": -2.6, "LC-ωPBE-D3(BJ)": -10.7}}], "B3LYP-D4_harmonic_wavenumbers_cm⁻¹": "11i 24 41 48 51 71 82 89 102 106 108 116 124 130 134 138 149 179 186 201 209 224 234 239 247 250 267 269 278 284 292 301 309 327 334 336 372 383 404 428 450 474 488 522 548 559 565 609 618 691 702 724 804 826 855 909 934 942 947 1076 1086 1184 1193 1263 1300 1319 1378 1384 1406 1415 1425 1534 1540 1552 1557 1571 1577 1598 1611 3039 3051 3098 3104 3242 3642 3745 3758 3763 3809 3814 3828 3839 3839", "B3LYP-D4_atoms_Å": "Y 0.000 0.000 0.000; O -1.448 -1.071 1.240; C -1.980 -0.355 2.311; C -1.048 -0.513 3.538; C 0.420 -0.103 3.347; O 0.890 0.099 2.172; O 1.123 -0.005 4.378; C -3.387 -0.874 2.632; C -4.403 -0.766 1.484; O -5.493 -1.383 1.641; O -4.136 -0.061 0.463; C -2.049 1.174 2.005; O -1.335 1.586 1.026; O -2.723 1.928 2.737; H -1.034 -1.582 3.812; H -1.435 0.030 4.414; H -3.818 -0.348 3.498; H -3.313 -1.935 2.918; O -2.075 0.156 -1.306; O 0.274 -2.441 -0.174; O 0.636 2.221 -0.800; O 0.644 -0.356 -2.364; O 2.454 -0.198 -0.104; H -2.807 0.050 -0.639; H -2.231 -0.524 -1.979; H 0.085 -2.899 -1.007; H -0.481 -2.623 0.419; H -0.028 2.913 -0.654; H 0.932 2.325 -1.718; H 1.234 -1.105 -2.546; H -0.071 -0.431 -3.015; H 2.934 0.381 -0.717; H 2.802 0.008 0.779", "forms_compared_with_outer_waters": {"about": "Each is from its own search, and as DFT left it. Their free energies are by ωB97M-V and the learned potential's vibrations, and are unsure by about 10 kJ/mol. ", "forms": [{"form": "[Y(C₆H₄O₇)(H₂O)₅]⁻", "spin": "singlet", "shape": "square antiprismatic", "donors": {"alcohol O of C₆H₄O₇": 1, "carboxyl O (like atom 4) of C₆H₄O₇": 1, "carboxyl O (like atom 2) of C₆H₄O₇": 1, "H₂O": 5}, "free_energy_kJ_per_mol": 0}, {"form": "[Y(C₆H₅O₇)(OH)(H₂O)₄]⁻", "spin": "singlet", "shape": "dodecahedral", "donors": {"alcohol OH of C₆H₅O₇": 1, "carboxyl O (like atom 4) of C₆H₅O₇": 1, "carboxyl O (like atom 2) of C₆H₅O₇": 1, "OH": 1, "H₂O": 4}, "the_ligands'_movable_protons_are_on": {"alcohol O, bound to the centre": 1}, "free_energy_kJ_per_mol": 10}]}, "its_clusters_with_outer_waters": [{"hydrogen_bonds_given_to_the_outer_waters": 6, "hydrogen_bonds_taken_from_them": 9, "ωB97M-V_charge_on_them_e": -0.32, "B3LYP-D4_bonds_to_the_centre_Å": {"alcohol O of C₆H₄O₇": [2.242], "carboxyl O (like atom 2) of C₆H₄O₇": [2.364], "carboxyl O (like atom 4) of C₆H₄O₇": [2.373], "H₂O": [2.412, 2.412, 2.423, 2.443, 2.497]}, "ωB97M-V_chemical_potential_less_that_with_no_outer_waters_kJ_per_mol": -51.6}], "the_first_cluster's_B3LYP-D4_atoms_Å": "Y 0.000 0.000 0.000; O -1.445 -1.095 1.319; C -1.828 -0.449 2.506; C -0.802 -0.774 3.621; C 0.665 -0.501 3.294; O 1.011 -0.077 2.145; O 1.505 -0.715 4.209; C -3.224 -0.920 2.927; C -4.342 -0.630 1.924; O -5.442 -1.217 2.133; O -4.140 0.168 0.959; C -1.823 1.094 2.343; O -1.159 1.553 1.355; O -2.395 1.809 3.193; H -0.876 -1.844 3.871; H -1.039 -0.227 4.546; H -3.518 -0.469 3.888; H -3.195 -2.008 3.091; O -2.116 0.586 -0.998; O 0.882 -2.244 -0.060; O 0.632 2.228 -0.711; O 0.110 -0.479 -2.393; O 2.423 0.095 -0.595; H -2.805 0.458 -0.309; H -2.494 0.237 -1.841; H 1.003 -2.737 -0.907; H 0.426 -2.870 0.553; H -0.015 2.965 -0.608; H 1.095 2.366 -1.550; H 0.994 -0.752 -2.682; H -0.484 -1.211 -2.662; H 2.933 0.495 0.155; H 2.749 -0.817 -0.654; O 4.208 -0.647 3.724; H 3.231 -0.698 3.881; H 4.460 -1.536 3.430; O -2.207 4.544 2.918; H -1.925 4.636 1.990; H -2.270 3.563 3.032; O -5.137 -1.030 -1.274; H -4.863 -0.468 -0.506; H -5.985 -1.422 -0.970; O 0.987 -3.710 -2.359; H 1.551 -3.360 -3.066; H 0.074 -3.419 -2.592; O -1.575 -2.721 -2.740; H -2.027 -3.356 -3.316; H -2.049 -2.753 -1.857; O -7.309 -1.819 0.280; H -6.649 -1.573 0.984; H -7.464 -2.768 0.402; O -0.657 -3.576 1.746; H -1.291 -4.159 1.302; H -1.048 -2.653 1.657; O -1.348 3.921 0.162; H -2.129 3.940 -0.411; H -1.419 3.071 0.674; O -3.305 -0.452 -3.252; H -4.074 -0.717 -2.699; H -2.735 -1.246 -3.269; O 3.380 1.179 1.721; H 3.963 0.621 2.278; H 2.489 0.839 1.980; O -2.906 -2.621 -0.421; H -2.458 -2.009 0.221; H -3.709 -2.142 -0.714; O 0.759 -1.635 6.673; H 1.019 -1.302 5.778; H 1.597 -1.777 7.136"}], "run_times": ["a search by a learned potential (OrbMol-v2, with a cheap continuum), with single points and forces by B3LYP-D4 in C-PCM water in PySCF, 2 runs (39 to 43 atoms): 1,958 to 2,053 s each on 16 vCPUs (AMD EPYC).", "relaxation of the likeliest forms by B3LYP-D4 in C-PCM water, in PySCF, 2 runs (39 to 43 atoms): 2,064 to 3,673 s each on 16 vCPUs (AMD EPYC).", "a search by a learned potential (OrbMol-v2, with a cheap continuum), with single points by B3LYP-D4 in C-PCM water in PySCF (3 atoms): 18 s on 8 vCPUs (AMD EPYC).", "relaxation of the likeliest forms by B3LYP-D4 in C-PCM water, in PySCF (3 atoms): 17 s on 4 vCPUs (AMD EPYC).", "vibrations by B3LYP-D4 in C-PCM water, in PySCF (3 atoms): 5 s on 4 vCPUs (AMD EPYC).", "def2-TZVPD single points in PySCF, in four functionals in SMD water, and in ωB97M-V also in C-PCM and a vacuum (3 atoms): 11 s on 4 vCPUs (AMD EPYC).", "def2-TZVPD single points in PySCF, in four functionals in SMD water, and in ωB97M-V also in C-PCM and a vacuum, 6 runs (33 to 40 atoms): 799 to 1,792 s each on 16 vCPUs (AMD EPYC, Intel Xeon).", "def2-TZVPD single points in PySCF, in four functionals in SMD water, and in ωB97M-V also in C-PCM and a vacuum, 2 runs (30 to 31 atoms): 1,255 to 1,570 s each on 8 vCPUs (AMD EPYC, Intel Xeon).", "vibrations by B3LYP-D4 in C-PCM water, in PySCF, 6 runs (30 to 37 atoms): 1,366 to 3,102 s each on 32 vCPUs (AMD EPYC, Intel Xeon).", "a search of outer waters by a learned potential (OrbMol-v2, with a cheap continuum), 5 runs (69 to 73 atoms): 1,193 to 4,062 s each on 32 vCPUs (AMD EPYC, Intel Xeon).", "relaxation with outer waters by B3LYP-D4 in C-PCM water, in PySCF, 5 runs (69 to 73 atoms): 1,226 to 3,096 s each on 32 vCPUs (AMD EPYC, Intel Xeon).", "def2-TZVPD single points in PySCF, in three functionals in SMD water, 5 runs (69 to 73 atoms): 1,404 to 1,719 s each on 60 vCPUs (AMD EPYC, Intel Xeon).", "vibrations with outer waters by B3LYP-D4 in C-PCM water, in PySCF, 10 runs (69 to 70 atoms): 3,148 to 10,356 s each on 32 vCPUs (AMD EPYC, Intel Xeon).", "a search for forms with more bound waters by a learned potential (OrbMol-v2, with a cheap continuum), with single points by B3LYP-D4 in C-PCM water in PySCF (36 atoms): 138 s on 16 vCPUs (Intel Xeon)."]}